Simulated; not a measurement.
{"material": "amorphous SiO₂/largely crystalline HfO₂ with an oxide layer of 75% V and 25% Nb", "family": "dipole layers between amorphous silica and largely crystalline hafnia", "design": {"dopant": "V", "codopant": "Nb", "share": 25}, "added_cations_1e14_per_cm2": {"Nb": 1.81, "V": 5.44}, "method": "Learned potentials made this structure. NEP89 quenched the two films, and PET-MAD relaxed them, and then, with every mass set to 25 u, melted the middle of the stack at 5000 K, held it at 3200 K for 4.5 ps, cooled it to 1400 K in 9 ps and then to 100 K, and relaxed it. r²SCAN at 500 eV (PAW, Γ point, dipole correction) then relaxed it for up to 12 steps, towards 0.12 eV/Å. Atoms tagged 0 stayed where the potentials put them, and those tagged 2 moved as one body. The undoped stacks' and crystalline oxides' values were calculated beforehand in the DFT code, with the same PAW files. A threshold shift is the vacuum step of a blank, which is the same stack with a layer of HfO₂, less this stack's.", "check_against_measurements": "This method missed its check: for six elements, differences between mean shifts were 0.32 V off, where 0.25 was allowed and predicting no change gives 0.44. That supports a large change's direction, and not its size. The other quantities are unchecked. No measured shift was compared for Nb. No measured shift was compared for V.", "limits": "There is no silicon channel, gate metal or fixed charge, and the layer was put at the interface by hand. The potentials have no explicit long-range electrostatics. PET-MAD's energies favour large dipoles more than r²SCAN's do, so it probably exaggerates differences between layers. The slab's free faces can set its gap. The melt's height is fixed by an assumed volume for each oxide, which the added thickness mostly repeats.", "note": "This is one small glass. Its step scatters from glass to glass by 0.6 to 1.2 V, depending on the layer, so only the mean of many is a prediction. A state's shares are as the DFT code divides it among the atoms, and another division would give other shares.", "zero_of_the_shifts": "The blank only adds HfO₂ to HfO₂, which should shift nothing, yet its vacuum step lies 0.26 ± 0.05 V from that of the stack with no layer, for an unknown cause. So the zero of these shifts is unsure by about that much, and those from the blank were mostly more negative than the measured ones.", "threshold_shift_of_all_cells_V": {"mean": -0.271, "standard_error": 0.072, "cells": 125, "mean_from_the_stack_with_no_layer": -0.012}, "r2SCAN": {"vacuum_step_hafnia_less_silica_eV": -0.66, "slab_gap_eV": 1.686, "highest_filled_state_shares": {"O": 0.95, "Si": 0.0, "Hf": 0.04, "V": 0.0, "Nb": 0.0}, "lowest_empty_state_shares": {"O": 0.29, "Si": 0.0, "Hf": 0.02, "V": 0.69, "Nb": 0.01}, "threshold_shift_V": -0.889, "largest_force_left_eV_per_angstrom": 0.095, "dopants": {"Nb": {"effective_coordination_number": 4.93, "oxygen_bond_angstrom": 1.937, "share_of_its_oxygens_on_Si": 0.17, "share_of_its_oxygens_on_Hf": 0.33}, "V": {"effective_coordination_number": 3.79, "oxygen_bond_angstrom": 1.714, "share_of_its_oxygens_on_Si": 0.14, "share_of_its_oxygens_on_Hf": 0.45}}, "Si_O_Si_bridges": 45, "oxygens_on_one_Si": 6, "O_O_bonds": 0}, "structure_from_the_learned_potentials": {"cell_angstrom": [10.5, 10.5, 30.0], "elements": "O O Si O O O O O O O Si O O O Si Si O O Si Si O O Si Si O O Si O Si Si O Si Si Si Si Si O Si Si O Si O Si O O O O O Si O O O O O O Si O O O O O O O Si O O Si O O O O O Hf O O Hf O O O O O Hf Hf Hf O Hf O O O O Hf O O O Hf O O Hf Hf O O O O O O O Hf O O O Hf Hf Hf O O O O O O O O Hf O O O Hf Hf Hf O Hf O Hf O O Hf O O O O Hf Hf Hf O O V O V O O O O O O O Nb O V O V O V O Nb V O O O O O O O O", "tags": "0101110100101101000010010111110001110000000001010000111101111101111110002112122122111122222122111122112112122111211221212211211212222112112212211111111111111111111111111111", "positions_angstrom": [[8.918, 8.432, 8.369], [3.205, 9.608, 12.173], [9.775, 1.052, 7.135], [8.016, 10.186, 10.118], [10.051, 8.349, 10.539], [3.547, 1.621, 11.678], [4.837, 8.443, 7.967], [0.889, 8.374, 12.699], [6.283, 1.078, 8.583], [0.777, 1.049, 6.548], [7.642, 7.208, 12.17], [5.702, 6.305, 5.539], [1.048, 10.463, 10.943], [4.948, 6.675, 9.978], [7.134, 6.383, 6.411], [1.584, 9.802, 12.356], [3.78, 4.45, 5.284], [2.109, 9.531, 5.423], [1.842, 8.138, 6.264], [5.511, 2.351, 7.937], [7.375, 8.398, 13.268], [2.535, 3.349, 7.237], [4.111, 5.93, 5.934], [7.847, 3.759, 10.369], [6.579, 3.515, 7.714], [4.249, 0.714, 14.032], [0.512, 1.182, 9.997], [3.815, 5.161, 11.652], [3.823, 2.095, 13.21], [8.618, 8.703, 9.899], [4.159, 5.885, 7.558], [8.142, 3.76, 7.437], [2.794, 3.078, 8.807], [10.296, 3.376, 11.967], [2.254, 5.076, 11.031], [0.113, 7.372, 11.693], [8.94, 2.442, 6.836], [2.239, 0.499, 6.121], [9.228, 8.556, 6.778], [8.087, 7.658, 6.009], [5.133, 6.892, 8.402], [8.111, 5.044, 6.411], [3.501, 2.99, 5.973], [4.367, 2.756, 9.006], [4.866, 2.257, 6.463], [10.206, 2.065, 11.06], [2.849, 6.98, 5.616], [6.402, 4.524, 10.503], [3.508, 9.333, 8.296], [3.264, 0.193, 7.402], [6.653, 6.576, 7.953], [2.259, 8.384, 7.833], [7.553, 7.721, 10.632], [1.301, 6.411, 11.093], [1.274, 4.012, 11.76], [4.023, 0.096, 11.167], [0.204, 7.961, 6.321], [2.458, 4.494, 9.538], [7.442, 2.201, 10.576], [6.309, 6.253, 12.313], [5.641, 0.216, 11.068], [3.21, 2.593, 17.134], [8.663, 4.085, 8.947], [6.839, 0.784, 10.102], [3.572, 9.97, 9.752], [9.231, 6.747, 12.372], [5.349, 5.602, 11.144], [1.804, 1.934, 9.367], [7.711, 4.318, 17.307], [9.102, 10.183, 6.526], [2.8, 1.732, 5.19], [9.939, 0.973, 8.755], [10.355, 8.06, 24.383], [4.094, 9.72, 18.561], [0.948, 1.988, 16.25], [6.855, 2.813, 24.385], [1.49, 3.135, 20.335], [1.608, 4.106, 24.757], [3.355, 1.337, 22.996], [1.659, 0.032, 21.192], [10.353, 9.312, 22.799], [3.355, 2.811, 24.383], [10.421, 4.557, 20.416], [10.237, 7.822, 17.83], [6.546, 5.647, 19.216], [1.352, 0.128, 15.651], [8.605, 1.667, 24.81], [3.355, 6.588, 22.998], [6.856, 6.587, 22.997], [8.603, 9.356, 24.757], [8.605, 5.475, 23.285], [2.792, 7.519, 15.254], [10.356, 6.59, 22.994], [1.604, 1.665, 24.808], [1.506, 2.258, 18.526], [10.164, 3.408, 18.573], [5.784, 1.413, 16.246], [6.844, 1.144, 20.625], [3.355, 8.061, 24.384], [5.105, 1.665, 24.809], [1.587, 5.495, 21.177], [0.554, 0.672, 18.902], [10.354, 1.339, 22.997], [0.161, 6.732, 16.168], [0.228, 5.964, 19.015], [5.106, 6.915, 24.809], [2.144, 6.668, 19.589], [6.854, 9.311, 22.801], [10.354, 4.062, 22.803], [5.225, 8.804, 15.208], [3.459, 9.841, 20.529], [3.81, 8.452, 16.853], [6.856, 8.06, 24.384], [0.283, 9.337, 16.576], [5.243, 3.131, 18.414], [5.101, 4.106, 24.758], [8.602, 4.107, 24.759], [8.594, 0.228, 21.122], [6.855, 1.338, 22.997], [3.164, 10.408, 16.434], [8.607, 6.915, 24.81], [5.105, 0.225, 23.284], [7.819, 2.751, 20.041], [0.597, 8.353, 19.649], [3.355, 4.061, 22.799], [3.626, 3.549, 20.802], [6.786, 4.318, 20.695], [1.604, 0.226, 23.282], [5.407, 2.63, 20.977], [5.105, 5.476, 23.285], [5.104, 9.355, 24.758], [8.604, 0.226, 23.284], [6.855, 4.06, 22.801], [8.952, 9.683, 18.568], [4.484, 1.078, 17.805], [1.603, 9.356, 24.755], [6.545, 0.494, 18.646], [8.609, 1.57, 17.046], [3.355, 9.31, 22.8], [10.355, 2.811, 24.385], [10.4, 10.046, 20.403], [1.604, 5.476, 23.285], [1.604, 6.915, 24.81], [5.184, 0.035, 21.167], [1.685, 6.271, 15.647], [2.314, 7.345, 17.688], [6.832, 8.484, 14.945], [5.26, 2.849, 13.524], [8.934, 4.173, 11.528], [7.051, 0.571, 13.963], [5.459, 7.607, 17.602], [9.852, 3.968, 15.926], [7.071, 6.947, 15.47], [1.282, 0.176, 13.688], [6.746, 6.279, 17.54], [3.302, 1.561, 19.48], [5.803, 1.403, 14.517], [8.366, 7.152, 17.8], [7.913, 0.066, 17.578], [10.34, 3.046, 13.566], [4.119, 4.09, 17.633], [2.112, 4.724, 16.398], [1.099, 3.548, 14.894], [9.025, 3.338, 17.217], [3.342, 7.913, 20.411], [8.623, 5.182, 21.128], [3.26, 4.811, 19.044], [4.917, 5.094, 21.192], [7.639, 9.547, 16.24], [2.606, 2.833, 13.988], [5.046, 5.121, 16.706], [1.218, 5.368, 14.214]]}, "structure_after_r2SCAN": {"cell_angstrom": [10.5, 10.5, 30.0], "elements": "O O Si O O O O O O O Si O O O Si Si O O Si Si O O Si Si O O Si O Si Si O Si Si Si Si Si O Si Si O Si O Si O O O O O Si O O O O O O Si O O O O O O O Si O O Si O O O O O Hf O O Hf O O O O O Hf Hf Hf O Hf O O O O Hf O O O Hf O O Hf Hf O O O O O O O Hf O O O Hf Hf Hf O O O O O O O O Hf O O O Hf Hf Hf O Hf O Hf O O Hf O O O O Hf Hf Hf O O V O V O O O O O O O Nb O V O V O V O Nb V O O O O O O O O", "tags": "0101110100101101000010010111110001110000000001010000111101111101111110002112122122111122222122111122112112122111211221212211211212222112112212211111111111111111111111111111", "positions_angstrom": [[8.918, 8.432, 8.369], [3.238, 9.645, 12.169], [9.775, 1.052, 7.135], [8.016, 10.183, 10.117], [10.068, 8.391, 10.545], [3.566, 1.656, 11.617], [4.837, 8.443, 7.967], [0.913, 8.432, 12.7], [6.283, 1.078, 8.583], [0.777, 1.049, 6.548], [7.682, 7.234, 12.149], [5.702, 6.305, 5.539], [1.072, 10.481, 10.928], [4.962, 6.687, 9.982], [7.134, 6.383, 6.411], [1.618, 9.854, 12.35], [3.78, 4.45, 5.284], [2.109, 9.531, 5.423], [1.842, 8.138, 6.264], [5.511, 2.351, 7.937], [7.446, 8.517, 13.126], [2.535, 3.349, 7.237], [4.111, 5.93, 5.934], [7.859, 3.769, 10.373], [6.579, 3.515, 7.714], [4.293, 0.828, 13.99], [0.511, 1.201, 9.999], [3.84, 5.173, 11.642], [3.911, 2.193, 13.111], [8.631, 8.708, 9.895], [4.159, 5.885, 7.558], [8.142, 3.76, 7.437], [2.794, 3.078, 8.807], [10.318, 3.414, 11.977], [2.278, 5.122, 11.01], [0.148, 7.417, 11.694], [8.94, 2.442, 6.836], [2.239, 0.499, 6.121], [9.228, 8.556, 6.778], [8.087, 7.658, 6.009], [5.133, 6.892, 8.402], [8.111, 5.044, 6.411], [3.501, 2.99, 5.973], [4.367, 2.756, 9.006], [4.866, 2.257, 6.463], [10.238, 2.086, 11.088], [2.849, 6.98, 5.616], [6.417, 4.535, 10.508], [3.508, 9.333, 8.296], [3.264, 0.193, 7.402], [6.653, 6.576, 7.953], [2.259, 8.384, 7.833], [7.589, 7.684, 10.59], [1.35, 6.474, 11.076], [1.277, 4.073, 11.728], [4.042, 0.121, 11.148], [0.204, 7.961, 6.321], [2.476, 4.508, 9.528], [7.462, 2.207, 10.572], [6.347, 6.284, 12.314], [5.659, 0.241, 11.074], [3.5, 2.89, 17.055], [8.663, 4.085, 8.947], [6.852, 0.792, 10.098], [3.588, 9.975, 9.745], [9.273, 6.77, 12.366], [5.379, 5.625, 11.151], [1.798, 1.946, 9.36], [7.969, 4.576, 17.255], [9.102, 10.183, 6.526], [2.8, 1.732, 5.19], [9.939, 0.973, 8.755], [10.656, 8.418, 24.313], [4.421, 9.981, 18.492], [1.208, 2.274, 16.203], [7.156, 3.17, 24.315], [1.798, 3.459, 20.272], [1.909, 4.464, 24.687], [3.656, 1.695, 22.926], [1.951, 0.349, 21.124], [10.654, 9.67, 22.729], [3.656, 3.169, 24.313], [10.716, 4.874, 20.362], [10.515, 8.08, 17.785], [6.807, 5.939, 19.12], [1.577, 0.4, 15.602], [8.906, 2.025, 24.739], [3.656, 6.946, 22.927], [7.157, 6.945, 22.927], [8.904, 9.714, 24.687], [8.906, 5.833, 23.214], [3.052, 7.739, 15.176], [10.657, 6.948, 22.923], [1.905, 2.023, 24.737], [1.783, 2.558, 18.476], [10.438, 3.729, 18.518], [5.958, 1.647, 16.078], [7.137, 1.473, 20.557], [3.656, 8.419, 24.314], [5.406, 2.023, 24.739], [1.892, 5.816, 21.107], [0.802, 0.999, 18.874], [10.655, 1.696, 22.927], [0.419, 7.024, 16.071], [0.521, 6.26, 18.95], [5.407, 7.273, 24.739], [2.449, 6.972, 19.532], [7.155, 9.669, 22.731], [10.655, 4.42, 22.733], [5.442, 9.102, 15.17], [3.754, 10.157, 20.474], [4.032, 8.713, 16.805], [7.157, 8.418, 24.314], [0.536, 9.632, 16.561], [5.558, 3.359, 18.331], [5.402, 4.464, 24.688], [8.902, 4.465, 24.689], [8.893, 0.587, 21.054], [7.156, 1.696, 22.927], [3.37, 10.678, 16.42], [8.908, 7.273, 24.739], [5.406, 0.583, 23.214], [8.094, 3.083, 19.947], [0.885, 8.648, 19.594], [3.656, 4.419, 22.729], [3.927, 3.897, 20.755], [7.087, 4.65, 20.635], [1.905, 0.583, 23.212], [5.693, 2.97, 20.922], [5.406, 5.833, 23.215], [5.405, 9.713, 24.687], [8.904, 0.584, 23.214], [7.156, 4.418, 22.731], [9.227, 9.924, 18.55], [4.753, 1.332, 17.742], [1.904, 9.714, 24.685], [6.836, 0.798, 18.562], [8.907, 1.838, 17.007], [3.656, 9.668, 22.73], [10.656, 3.169, 24.315], [10.688, 10.333, 20.368], [1.905, 5.834, 23.215], [1.905, 7.273, 24.739], [5.475, 0.375, 21.087], [1.906, 6.513, 15.512], [2.536, 7.638, 17.62], [7.044, 8.838, 14.828], [5.414, 2.851, 13.332], [8.939, 4.181, 11.537], [7.12, 0.473, 13.931], [5.657, 7.805, 17.508], [10.084, 4.253, 15.867], [7.336, 7.328, 15.414], [1.37, 0.282, 13.649], [7.011, 6.545, 17.439], [3.565, 1.803, 19.383], [5.903, 1.44, 14.393], [8.633, 7.416, 17.703], [8.214, 0.324, 17.544], [10.416, 3.158, 13.585], [4.438, 4.334, 17.566], [2.297, 4.976, 16.273], [1.256, 3.792, 14.808], [9.288, 3.605, 17.185], [3.623, 8.23, 20.346], [8.917, 5.515, 21.056], [3.576, 5.102, 18.952], [5.202, 5.442, 21.106], [7.876, 9.844, 16.215], [2.745, 3.002, 13.882], [5.347, 5.33, 16.583], [1.398, 5.578, 14.08]]}, "run_times": ["melt and quench of 2 cells with the learned potential PET-MAD, 64 runs (172 atoms): 3,737 to 7,446 s each on 4 vCPUs (AMD EPYC, Intel Xeon).", "r²SCAN relaxation, 128 runs (172 atoms): 113 to 1,363 s each on 16 vCPUs (AMD EPYC, Intel Xeon).", "HSE06 single point, 4 runs (172 atoms): 660 to 1,230 s each on 16 vCPUs (AMD EPYC, Intel Xeon)."]}